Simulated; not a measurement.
{"formula": "BaPd5Au7", "space_group": "Imm2", "property": "electric field gradients and quadrupole couplings", "method": {"name": "r²SCAN", "program": "our DFT code", "known_error": "These runs use's own PAW data, which differ from the ground state's."}, "notes": ["The gradients are for atoms at rest. Vzz is the tensor's principal value of largest size. A coupling is the size of eQVzz/h, for the isotope's tabulated quadrupole moment Q (Stone, IAEA, INDC(NDS)-0833, 2021). A site's number counts its element's sites in the structure's order.", "Spin–orbit coupling is left out, which can move the gradients at and beside Au. In our tests it moved some heavy elements' by next to nothing, and Bi's in Bi₂Se₃ by over half."], "caution": "Some of these results are doubtful; see the notes after them.", "values": {"sites": {"Ba": {"Vzz_1e21_V_per_m2": 1.5, "asymmetry": 0.17, "isotope": "137Ba", "quadrupole_coupling_size_MHz": 8.58, "highest_NQR_line_MHz": 4.31}, "Pd1": {"Vzz_1e21_V_per_m2": -2.75, "asymmetry": 0.95, "isotope": "105Pd", "quadrupole_coupling_size_MHz": 43.9, "highest_NQR_line_MHz": 11.7}, "Pd2": {"Vzz_1e21_V_per_m2": 4.37, "asymmetry": 0.65, "isotope": "105Pd", "quadrupole_coupling_size_MHz": 69.8, "highest_NQR_line_MHz": 19.6}, "Au1": {"Vzz_1e21_V_per_m2": 12.9, "asymmetry": 0.89, "Vzz_axis": "along c (towards a neighbouring Au)", "isotope": "197Au", "quadrupole_coupling_size_MHz": 171, "highest_NQR_line_MHz": 95.9}, "Au2": {"Vzz_1e21_V_per_m2": 13.9, "asymmetry": 0.43, "Vzz_axis": "along c (towards a neighbouring Au)", "isotope": "197Au", "quadrupole_coupling_size_MHz": 184, "highest_NQR_line_MHz": 94.9}, "Au3": {"Vzz_1e21_V_per_m2": -17.8, "asymmetry": 0.18, "Vzz_axis": "along b", "isotope": "197Au", "quadrupole_coupling_size_MHz": 236, "highest_NQR_line_MHz": 119}, "Au4": {"Vzz_1e21_V_per_m2": -18.3, "asymmetry": 0.28, "Vzz_axis": "along c", "isotope": "197Au", "quadrupole_coupling_size_MHz": 241, "highest_NQR_line_MHz": 122}, "Au5": {"Vzz_1e21_V_per_m2": -12.3, "asymmetry": 0.71, "Vzz_axis": "at 24° to its shortest bond (to Pd)", "isotope": "197Au", "quadrupole_coupling_size_MHz": 163, "highest_NQR_line_MHz": 88.3}}}, "structure": {"cell": {"a": 5.491, "b": 9.361, "c": 9.354}, "sites": [["Ba", "2a", 0, 0, 0], ["Pd", "2b", 0, 0.5, 0.2653], ["Pd", "8e", 0.2502, 0.2496, 0.7514], ["Au", "2a", 0, 0, 0.3473], ["Au", "2a", 0, 0, 0.6595], ["Au", "2b", 0, 0.5, 0.7265], ["Au", "4d", 0, 0.2754, 0.5005], ["Au", "4d", 0, 0.3483, 0.0025]], "relaxed_in": "r²SCAN", "starting_structure": "a calculated one from the Alexandria database"}, "ground_state": {"method": "r²SCAN", "program": "our DFT code", "energy_above_hull_meV_per_atom": 53, "magnetic_order": "none"}, "notes_on_the_results": {"notes": ["By Löwdin's projections in our DFT code, Au2's d orbitals hold 9.75 electrons, and dxy + dx²−y² − (dxz + dyz)/2 − dz² is −0.02, with z along the axis of Vzz; Au3's d orbitals hold 9.73 electrons, and dxy + dx²−y² − (dxz + dyz)/2 − dz² is +0.03, with z along the axis of Vzz; Au4's d orbitals hold 9.74 electrons, and dxy + dx²−y² − (dxz + dyz)/2 − dz² is +0.03, with z along the axis of Vzz. These counts move charge from anions to cations, so they compare only between sites with like neighbours, and to about 0.03 electron. A positive imbalance makes Vzz more positive, but uneven p orbitals, which aren't counted, often outweigh it.", "The gradient at Pd1 and Pd2 is what is left of large parts that cancel. In our repeats of gradients over 0.3 × 10²¹ V/m² that passed our other checks, our DFT code's and VASP's sizes differed by over a quarter at 3 of 36 sites of Pd.", "The gradient at Au1, Au2, Au3, Au4 and Au5 is less sure than the known error says. Those of linear gold(I) were 11 to 38% too small, and those of square-planar gold(III) up to 1.9 mm/s off, most of all where the measured one is near zero.", "At Ba, Pd1 and Pd2, a coarser mesh of k-points may change the gradient by up to a quarter, or by 0.04 × 10²¹ V/m² where it is small.", "Where the asymmetry is near 1, Vzz's sign and axis say little."]}, "run_times": {"this_property": ["Our DFT code, r²SCAN single point with electric field gradients (13 atoms, 768 k-points): 7.9 min on 4 vCPUs (Intel Xeon).", "Our DFT code, r²SCAN single point with electric field gradients on a coarser k-mesh as a check (13 atoms, 360 k-points): 2.4 min on 4 vCPUs (Intel Xeon).", "Our DFT code, r²SCAN single point (13 atoms, 360 k-points): 47 s on 16 vCPUs (Intel Xeon).", "Together these used 54 vCPU-minutes."]}}